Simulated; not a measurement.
{"fragment": "CH3CH(CH3)CH2CH(CH3)CH3", "formula": "C7H16", "face": "Ru(0001)", "about": "Part of a network of reactions for the thermal atomic layer deposition of Ru on itself. The slab was cut from the crystal at rev-vdW-DF2's lattice (a = 2.711, c = 4.276 Å), and is 6.4 Å thick, with its lowest 50% of atoms held. In rev-vdW-DF2's tests of this slab with Cl, CO and an adatom, a finer k-mesh than the energies' moved an energy of adsorption by up to 0.01 eV (0.5%), a wider cell (where the site was the same) by 0.01 eV (0.6%), and more held layers by 0.07 eV (3.3%), where the percentages are of those energies' mean size.", "method": "Plane-wave PAW DFT. rev-vdW-DF2 made the structures and vibrations, from starts that learned potentials proposed, and r²SCAN+rVV10, optB88-vdW and RPBE are single points on those structures. optB88-vdW is close kin to rev-vdW-DF2, so their agreement shows little, and RPBE has no dispersion, so it binds large fragments too weakly. A star marks what is adsorbed. Each fragment is alone in its cell on a clean face, where a film that grows is crowded and rough. Energies are electronic, with no zero-point energy unless they say so. The slab is Ru64, with its lowest 32 atoms held, in a cell of 1.02 nm² by 25 Å, with a dipole correction. Its k-mesh is 2×2 shifted for structures and 3×3 shifted for energies, which are extrapolated from a Gaussian smearing of 0.2 eV. Each energy had a search for lower electronic states. rev-vdW-DF2's also tested for a magnet, and the other methods have spin only where it found one. Free molecules and solids were relaxed in rev-vdW-DF2 too, in cells and meshes of their own, and each method has one cutoff for them and the slab. Atoms count as bonded within 1.22 times the sum of their covalent radii plus 0.1 Å, and hollows of different stacking aren't told apart. Wavenumbers are with the slab held still, so by the reduced mass the stretch of a bond to one of its atoms is too low, by up to about half where that atom is much the lighter.", "search": "The learned potential PET-MAD relaxed 64 starts, which were made by docking it at random sites. It then tried 32 changes to the lowest. Another learned potential relaxed 96 more starts. DFT relaxed 5 of the proposed structures.", "known_errors": ["Against 9 binding energies of H, O and small molecules on Ru, Rh and Ir, derived from measurements, the mean absolute error was 0.33 eV (29% of the mean size) in rev-vdW-DF2, 0.49 (43%) in r²SCAN+rVV10, 0.33 (29%) in optB88-vdW and 0.29 (25%) in RPBE. In rev-vdW-DF2, all of them were too strong. RPBE's error is mostly that of NH₃ and two alkanes, which it binds too weakly or not at all. In rev-vdW-DF2, 7 differences between them of over 0.2 eV (0.61 on average) were 25% off, and 100% had the right sign. So rev-vdW-DF2 missed our pass mark (0.2 eV and 25%, with differences under 50% off and 85% right in sign). Trends between faces are barely tested. No measured case had a halogen, a precursor or a large ligand, or was on Mo or a compound.", "A random 75 early fragments were searched again, about three times as hard and from another seed. In rev-vdW-DF2 that found a state over 0.1 eV lower (3% of a mean formation energy) in 6 of them, by at most 0.8 eV. The larger ones among them had had about 50 to 65 starts on PET-MAD, where later ones have 112."], "adsorption_energy_eV": {"reaction": "CH3CH(CH3)CH2CH(CH3)CH3(g) → CH3CH(CH3)CH2CH(CH3)CH3*", "rev-vdW-DF2": -0.76, "r²SCAN+rVV10": -0.98, "optB88-vdW": -0.89, "RPBE": 0.56, "range": "1.54 eV, 193% of their mean size (0.22 eV without RPBE)", "signs": "differ, but only by RPBE's"}, "formation_energy_eV": {"reaction": "7 CH4(g) → CH3CH(CH3)CH2CH(CH3)CH3* + 6 H2(g)", "rev-vdW-DF2": 2.98, "r²SCAN+rVV10": 3.27, "optB88-vdW": 2.85, "RPBE": 5.37, "range": "2.52 eV, 70% of their mean size (0.42 eV without RPBE)", "signs": "agree"}, "desorption": {"about": "Whole, by detailed balance with an ideal gas, assuming that every collision sticks with no barrier, on 15 sites a nm². It may react sooner. The adsorbate's atoms vibrate harmonically on a rigid slab, with imaginary modes and those under 50 cm⁻¹ raised to that, which understates the entropy of what is loosely bound.", "°C": [200, 300, 400], "rev-vdW-DF2_zero_point_change_on_adsorbing_eV": -0.08, "free_energy_of_adsorption_at_10_Pa_eV": {"rev-vdW-DF2": [0.41, 0.66, 0.9], "r²SCAN+rVV10": [0.19, 0.44, 0.68], "optB88-vdW": [0.27, 0.52, 0.77]}, "log10_rate_constant_per_s": {"rev-vdW-DF2": [8.3, 9.6, 10.6], "r²SCAN+rVV10": [5.9, 7.7, 8.9], "optB88-vdW": [6.8, 8.5, 9.6], "range": [2.4, 1.9, 1.7]}, "unbound_at_this_structure_or_too_weakly_bound_for_a_rate_in": ["RPBE"]}, "in_rev-vdW-DF2": {"bonded": "no bond to the slab", "bonds_to_the_slab_Å": "none, and the nearest contact is 2.06 Å", "own_bonds_Å": {"C1–C5": 1.53, "C5–C7": 1.53, "C5–C11": 1.54, "C11–C14": 1.54, "C14–H15": 1.14, "C14–C16": 1.53, "C14–C20": 1.52}, "bader_charge_e": 0.0, "bader_charges_e": {"C1": 0.01, "C5": 0.07, "C7": 0.02, "C11": 0.04, "C14": 0.07, "C16": 0.02, "C20": 0.02}, "work_function_eV": {"clean": 5.3, "with_it": 4.48}, "largest_move_of_a_slab_atom_Å": 0.02, "wavenumbers_cm-1": "26 36 40 72 86 90 93 115 190 203 239 248 261 284 339 403 413 465 481 776 812 823 868 876 921 934 944 951 1003 1055 1101 1115 1118 1150 1169 1199 1214 1233 1271 1331 1343 1347 1365 1368 1406 1415 1420 1424 1429 1437 1440 1445 1459 2471 2504 2885 2907 2915 2921 2931 2932 2969 2981 2981 2984 2987 2988 3003 3043", "poses_and_their_eV_above_it_on_the_structures_mesh": [["no bond to the slab", 0.0], ["no bond to the slab", 0.08]], "structure_Å": "C1 0.00 0.00 3.44; H2 0.71 0.68 2.95; H3 0.23 0.00 4.52; H4 0.17 -1.02 3.06; C5 -1.44 0.44 3.22; H6 -1.61 0.47 2.09; C7 -2.41 -0.61 3.77; H8 -3.46 -0.41 3.52; H9 -2.32 -0.66 4.87; H10 -2.16 -1.60 3.37; C11 -1.65 1.88 3.72; H12 -1.70 1.85 4.83; H13 -0.73 2.44 3.48; C14 -2.83 2.71 3.21; H15 -2.75 2.67 2.07; C16 -2.66 4.17 3.61; H17 -1.69 4.57 3.26; H18 -2.70 4.27 4.70; H19 -3.46 4.80 3.17; C20 -4.22 2.20 3.57; H21 -4.31 2.07 4.67; H22 -4.47 1.25 3.09; H23 -4.99 2.93 3.26"}, "run_times": ["a search for a fragment's poses with the learned potential PET-MAD (87 atoms): 278 s on 16 vCPUs (AMD EPYC).", "relaxations with a learned potential, and not DFT (87 atoms): 27 s on one shared H100.", "rev-vdW-DF2 relaxation of a slab, 6 runs (64 to 87 atoms): 29 to 211 s each on 16 vCPUs (AMD EPYC).", "rev-vdW-DF2 single point on a slab, with a search for lower electronic states, 3 runs (64 to 87 atoms): 18 to 319 s each on 16 vCPUs (AMD EPYC).", "r²SCAN+rVV10 single point on a slab, with a search for lower electronic states, 2 runs (64 to 87 atoms): 115 to 134 s each on 16 vCPUs (AMD EPYC).", "optB88-vdW single point on a slab, with a search for lower electronic states, 2 runs (64 to 87 atoms): 35 to 52 s each on 16 vCPUs (AMD EPYC).", "RPBE single point on a slab, with a search for lower electronic states, 2 runs (64 to 87 atoms): 31 to 38 s each on 16 vCPUs (AMD EPYC).", "rev-vdW-DF2 force constants of an adsorbate by finite differences in the DFT code, 4 runs (87 atoms): 414 to 577 s each on 16 vCPUs (AMD EPYC)."]}